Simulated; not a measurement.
{"formula": "RbTlTe", "space_group": "Pnma", "property": "Bader charges", "method": {"name": "r²SCAN+rVV10, with Bader's analysis of the density", "program": "our DFT code", "known_error": "In our tests on over 100 crystals, our DFT code's and VASP's mean charges of an element differed by 0.01 e in the median, and by about 0.3 e at most, in perchlorates, where our DFT code's match a calculation with all the electrons."}, "notes": ["A Bader charge is not an oxidation state: in a salt it's usually smaller, and in an alloy it also counts how the atoms share the space.", "Our own script averages the atoms' charges, and gives any maximum of the density on a bond between two like atoms of a non-metal or metalloid to those atoms.", "The values leave out spin–orbit coupling.", "The remaining notes are on the crystal's structure and ground state.", "The gap in r²SCAN+rVV10 is typically 20 to 30% too narrow, by our tests.", "With spin–orbit coupling a gap in r²SCAN+rVV10 is usually too narrow, so it needn't be nearer the real one than the gap without."], "structure": {"cell": {"a": 8.229, "b": 5.083, "c": 11.227}, "sites": [["Rb", "4c", 0.0259, 0.25, 0.1886], ["Tl", "4c", 0.1654, 0.25, 0.5758], ["Te", "4c", 0.2789, 0.25, 0.9001]], "relaxed_in": "r²SCAN+rVV10", "starting_structure": "a calculated one from the Alexandria database"}, "values": {"mean_charges_e": {"Rb": 0.78, "Tl": 0.25, "Te": -1.03}, "mean_basin_volumes_Å3": {"Rb": 30.1, "Tl": 36.3, "Te": 51.0}}, "ground_state": {"method": "r²SCAN+rVV10", "program": "our DFT code", "energy_above_hull_meV_per_atom": 0, "magnetic_order": "none"}, "run_times": {"this_property": ["Our DFT code, r²SCAN+rVV10 single point with Bader charges (12 atoms, 96 k-points): 23 s on 4 vCPUs (AMD EPYC)."]}}